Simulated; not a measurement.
{"formula": "Al2TiO5", "space_group": "Cmc2_1", "property": "band gap under pressure", "method": {"name": "r²SCAN, from cells of slightly less and more volume with the shape and atoms relaxed, at 0 K", "program": "dft", "known_error": "In our tests of r²SCAN on nine mostly stiff crystals without moments, the gap's dE/d ln V was on average 1.0 eV from the measured one and its dE/dP 7 meV per GPa, though a soft crystal's error per GPa can be many times that."}, "notes": ["The remaining notes are on the crystal's structure and ground state.", "In a wide-gap oxide of Ti, V, Nb, Ta, Mo or W, the gap in r²SCAN is typically 0 to 15% below the measured edge of absorption, by our tests."], "caution": "Some of these results are doubtful; see the notes after them.", "structure": {"cell": {"a": 3.624, "b": 9.445, "c": 9.525}, "sites": [["Al", "4a", 0, 0.1422, 0], ["Al", "4a", 0, 0.1901, 0.3234], ["Ti", "4a", 0, 0.1263, 0.6311], ["O", "4a", 0, 0.0438, 0.449], ["O", "4a", 0, 0.0595, 0.1808], ["O", "4a", 0, 0.2465, 0.8238], ["O", "4a", 0, 0.307, 0.4955], ["O", "4a", 0, 0.3181, 0.1502]], "relaxed_in": "r²SCAN", "starting_structure": "a calculated one from the Alexandria database"}, "values": {"gap_slope_with_pressure_meV_per_GPa": 7.0, "gap_slope_with_log_volume_eV": -1.46, "least_direct_gap_slope_with_log_volume_eV": null, "hydrostatic_bulk_modulus_GPa": 209}, "ground_state": {"method": "r²SCAN", "program": "dft", "energy_above_hull_meV_per_atom": 34, "band_gap_eV": 3.73, "magnetic_order": "none"}, "notes_on_the_results": {"notes": ["With 2% less and more volume (steps of 0.02 in ln V), and the shape and atoms relaxed, the pressure changes by +4.34 and −4.02 GPa, which is a bulk modulus of 209 GPa. Each 1% of volume changes a by 0.23%, b by 0.37% and c by 0.40%.", "The r²SCAN gap changes by +27 meV when squeezed and by −32 meV when stretched, so dE/d ln V is −1.46 eV and dE/dP is 7.0 meV per GPa.", "The least direct gap changes by +36 meV when squeezed and by −67 meV when stretched. Those make no single slope. The squeezed side alone gives a dE/d ln V of −1.78 eV and the stretched side −3.34, and neither counts as a result.", "The remaining notes are on the crystal's structure and ground state.", "Another structure of this formula, one from the Materials Project in space group Cmcm, lies 12 meV per atom below the crystal."]}, "run_times": {"this_property": ["r²SCAN relaxation in a fixed cell, 6 runs (16 atoms, 240 k-points): from 12 s (4 steps) to 23 s (6 steps) on 16 vCPUs (AMD EPYC), summing to 1.8 min.", "r²SCAN single point with band energies, 3 runs (16 atoms, 80 k-points): from 21 s (bands at 46 k-points) to 25 s (bands at 45 k-points) on 4 vCPUs (AMD EPYC), summing to 70 s.", "Together these used 34 vCPU-minutes."]}}